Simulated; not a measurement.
{"formula": "Bi3SeS3", "space_group": "P2_1/m", "property": "surface energy and work function", "of": {"face": "(0 0 1)", "termination": "Bi, with 2 S at 0.17 Å beneath it as cut"}, "method": {"name": "r²SCAN+rVV10 on a slab", "program": "dft", "known_error": "In our r²SCAN tests, work functions were 0.2 eV too low on average and up to 0.7 (37 faces of 16 crystals), and five elements' mean surface energies within 21% of measurement; compounds' are untested."}, "notes": ["The surface stress is rough: in our test on one face of a metal, it went from 0.8 to 1.9 N/m with the mesh and the thickness.", "The cut breaks 5.8 Bi–S (2.75 Å) bonds per nm², for the two new faces together.", "The slab is bare and stoichiometric. A learned potential (PET-OMat) chose its cut and starting positions, from which r²SCAN+rVV10 relaxed it. A reconstruction may have been missed, and no other thickness was tried.", "The values leave out spin–orbit coupling."], "caution": "Some of these results are doubtful; see the notes after them.", "values": {"surface_energy_J_per_m2": 0.29, "work_function_eV": 4.33, "tensile_surface_stress_averaged_over_directions_N_per_m": 0.3, "outer_atoms_move_out_from_slab_middle_A": {"Bi": -0.01}}, "structure": {"cell": {"a": 8.922, "b": 3.893, "c": 11.351, "beta": 89.04}, "sites": [["Bi", "2e", 0.114, 0.25, 0.1417], ["Bi", "2e", 0.6402, 0.25, 0.1425], ["Bi", "2e", 0.6557, 0.25, 0.6092], ["Se", "2e", 0.6222, 0.25, 0.8742], ["S", "2e", 0.1235, 0.25, 0.8714], ["S", "2e", 0.1296, 0.25, 0.3771], ["S", "2e", 0.5877, 0.25, 0.3742]], "relaxed_in": "r²SCAN+rVV10", "starting_structure": "a calculated one from the Alexandria database", "slab": {"atoms": 14, "thickness_A": 11.3, "surface_cell": {"a": 3.89, "b": 8.92, "gamma": 90.0}}}, "ground_state": {"method": "r²SCAN+rVV10", "program": "dft", "energy_above_hull_meV_per_atom": 123, "magnetic_order": "none"}, "notes_on_the_results": {"notes": ["The atoms of so soft a crystal can stay where the learned potential left them, with forces under the limit, so the outer atoms' moves are unsure.", "Another cut of this face gives 0.36 J/m².", "The remaining notes are on the crystal's structure and ground state.", "Started from a learned potential's guess instead, DFT relaxes the crystal into another form, with space group P2_1/m and 26.60 Å³ per atom, which is 33 meV per atom lower, and which the energy above the hull doesn't count.", "Spin–orbit coupling takes the ground state's density of states at the Fermi level from 0.27 to 0.33 per eV per atom."]}, "run_times": {"this_property": ["The learned potential PET-OMat, first guess at the structure, which DFT may not use (14 atoms): 14 s on 4 vCPUs (AMD EPYC).", "The learned potential PET-OMat, screening and relaxations of candidate slabs, 3 runs (at most 112 atoms): from 42 s (1 face) to 7.2 min (15 faces) on 16 vCPUs (AMD EPYC), summing to 9.1 min.", "r²SCAN+rVV10 relaxation in a fixed cell, 3 runs (cell with vacuum): from 27 s (14 atoms, 50 k-points, 9 steps) to 2.4 min (56 atoms, 20 k-points, 8 steps) on 16 vCPUs (AMD EPYC), summing to 3.5 min.", "r²SCAN+rVV10 relaxation in a fixed cell (56 atoms, 15 k-points, cell with vacuum, 18 steps): 20 s on one H100 GPU.", "r²SCAN+rVV10 single point, 7 runs: from 14 s (14 atoms, 98 k-points, cell with vacuum) to 5.5 min (56 atoms, 28 k-points, cell with vacuum) on 16 vCPUs, summing to 11 min.", "r²SCAN+rVV10 single point with band energies (56 atoms, 28 k-points, bands at 17 k-points, cell with vacuum): 4.2 min on 16 vCPUs (AMD EPYC).", "Together these used 7.4 vCPU-hours and 20 s of an H100.", "These runs were for 4 cuts of its faces together."]}}